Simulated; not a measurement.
{"material": "amorphous As₂₇In₁₈Ge₁₀Se₄₅", "family": "selector and phase-change alloys", "design": {"base": "Se", "second": "As", "second_percent": 27, "third": "In", "third_percent": 18, "fourth": "Ge", "fourth_percent": 10}, "nominal_atomic_percent": {"As": 27.0, "Ge": 10.0, "In": 18.0, "Se": 45.0}, "method": "One cell of this glass, which learned potentials quenched from the melt and DFT then relaxed. One cell's values scatter about the glass's. The melts were cooled under a load, which was chosen to bring six trial glasses near their measured densities. So fast a quench leaves more disorder than a real glass has, and the composition may really crystallise or unmix. VASP then calculated the cells in r²SCAN+rVV10 at one k-point, without spin. A cell counts as relaxed if no force is over 0.15 eV/Å. A learned potential proposes how the ions follow a strain or a field, and directions in which it slides are pinned. That can leave one cell's modulus a fifth too high. The moduli are Voigt's averages, an upper bound. Neighbours are counted within 0.4 Å of the sum of their covalent radii but not across four-membered rings, and their means are over the atoms. The mean bond length averages each kind of bond's median. The formation energy is from the elements' crystals and molecules, whose runs had their own cutoff and k-meshes, with no correction. The electrons' responses are plain r²SCAN's. The spectrum is of independent electrons on a finer mesh, with the empty bands raised by HSE06's shift. Tauc's line is fitted where α is 100,000 to 400,000 per cm. The index is at 1550 nm, from that spectrum alone. The index leaves out the defects' absorption, below the Tauc gap or under 0.25 eV in r²SCAN. A nearly gapless cell's index can be a fifth from the others'.", "check_against_measurements": {"summary": "Against measurements on chalcogenide films and glasses, this method's mean error, and its root-mean-square error in a change, were: density 3% low and 4% (32 cases, and 1 with no value); Young's modulus 14% low and 20% (32 cases); index 7% high and 11% (18 cases); dielectric constant κ 4% high and 24% (8 cases, and 2 with no value); Tauc gap 22% low and 29% (27 cases). Over amorphous materials of all sorts, they were 1% high and 2% for 50 bond lengths, and 1% high and 13% for 53 coordination numbers. Between like materials the Tauc gap did no better than predicting no change. There were too few cases to judge dielectric constant κ. No formation energy or thermal conductivity was compared.", "properties": {"density": {"bar": "met", "least_change_taken_as_resolved": "10%"}, "Young's modulus": {"bar": "missed, with an error in a change of 20%, against a bar of 13% and 44% for predicting no change", "least_change_taken_as_resolved": "22%"}, "refractive index": {"bar": "missed, with an error in a change of 11%, against a bar of 3.5% and 22% for predicting no change", "least_change_taken_as_resolved": "13%"}, "mean bond length": {"bar": "missed, with an error in a change of 2.7% among films, against a bar of 2% and 22% for predicting no change", "least_change_taken_as_resolved": "4%"}, "mean coordination number": {"bar": "missed, with an error in a change of 13% (15% among films), against a bar of 10% and 69% for predicting no change", "least_change_taken_as_resolved": "17%"}}, "failed": {"Tauc gap, between like materials": "an error in a change of 29%, against a bar of 9% and 24% for predicting no change"}}, "atoms_in_the_cell": {"As": 26, "Ge": 10, "In": 18, "Se": 44}, "density_g_per_cm3": 5.042, "youngs_modulus_gpa": 27.795, "mean_coordination": 3.184, "mean_bond_length_angstrom": 2.581, "formation_energy_ev_per_atom": -0.251, "bulk_modulus_gpa": 23.7, "shear_modulus_gpa": 10.653, "failures": [], "structure_from_the_learned_potential": {"cubic_cell_side_angstrom": 13.941, "positions_angstrom": {"As": [[0.601, 10.235, 4.866], [7.64, 12.992, 11.003], [1.783, 1.633, 9.437], [5.28, 13.575, 2.186], [3.563, 3.325, 9.777], [2.757, 0.756, 7.321], [7.897, 13.474, 8.579], [8.411, 0.458, 5.476], [9.977, 1.35, 2.419], [1.923, 12.673, 2.906], [2.495, 11.821, 5.161], [6.019, 0.648, 6.155], [5.223, 1.461, 10.046], [2.277, 5.348, 13.296], [5.819, 12.607, 7.573], [1.401, 2.38, 5.982], [1.014, 12.99, 6.756], [12.623, 1.096, 8.473], [3.209, 3.256, 12.295], [6.861, 1.806, 8.206], [0.201, 2.999, 8.081], [7.789, 1.731, 3.447], [0.003, 0.538, 5.052], [10.496, 2.217, 9.263], [9.71, 5.043, 11.84], [6.611, 10.842, 6.103]], "Ge": [[4.955, 7.912, 8.909], [5.735, 8.931, 2.55], [3.216, 6.335, 3.918], [6.288, 10.917, 11.055], [5.558, 3.784, 12.832], [8.382, 12.0, 4.909], [9.78, 11.849, 11.195], [13.043, 6.233, 0.503], [13.147, 10.894, 8.4], [13.927, 6.271, 4.358]], "In": [[10.63, 8.674, 4.762], [6.252, 5.627, 1.51], [13.505, 11.935, 12.638], [1.879, 1.686, 0.568], [4.542, 8.004, 12.874], [12.775, 5.848, 8.753], [6.536, 6.774, 5.307], [3.791, 11.836, 13.285], [10.805, 3.21, 5.566], [11.147, 1.495, 13.264], [10.269, 11.366, 1.401], [3.978, 4.053, 6.85], [8.578, 9.859, 7.572], [10.87, 8.445, 11.944], [2.265, 9.834, 10.38], [13.289, 9.101, 1.284], [1.461, 8.547, 6.74], [12.632, 3.931, 1.715]], "Se": [[6.936, 2.657, 11.264], [11.583, 13.428, 11.418], [0.632, 12.007, 10.079], [12.816, 11.845, 1.326], [10.001, 3.355, 1.09], [10.513, 11.142, 5.689], [13.178, 1.471, 1.043], [1.73, 13.54, 12.93], [7.946, 11.425, 2.66], [9.334, 13.921, 0.529], [4.522, 8.391, 4.74], [5.431, 13.889, 13.841], [6.985, 8.933, 9.834], [11.784, 0.717, 6.222], [4.199, 11.862, 10.574], [10.02, 6.73, 10.185], [10.818, 8.682, 2.187], [3.458, 7.203, 10.601], [3.685, 9.612, 7.862], [12.48, 7.353, 6.031], [13.233, 9.246, 12.485], [8.906, 7.479, 6.39], [5.993, 3.119, 1.11], [1.423, 9.106, 2.907], [0.059, 5.353, 12.362], [1.743, 5.983, 6.247], [10.272, 4.167, 7.93], [10.549, 10.331, 9.488], [2.322, 9.652, 13.083], [3.061, 0.89, 2.921], [13.013, 3.858, 4.362], [0.165, 8.653, 9.067], [8.544, 3.775, 4.451], [9.374, 10.346, 13.014], [11.581, 3.325, 11.204], [7.689, 7.247, 2.85], [2.031, 4.208, 1.45], [6.542, 5.993, 12.727], [5.119, 4.703, 4.37], [6.097, 10.09, 13.294], [5.875, 6.026, 7.886], [3.945, 11.494, 2.163], [10.597, 6.361, 13.72], [4.143, 7.239, 1.41]]}}, "structure_relaxed_by_dft": {"cubic_cell_side_angstrom": 13.934, "positions_angstrom": {"As": [[0.698, 10.336, 4.679], [7.597, 12.932, 10.979], [1.673, 1.72, 9.387], [5.208, 13.316, 2.303], [3.506, 3.373, 9.734], [2.825, 0.672, 7.445], [7.859, 13.395, 8.549], [8.17, 0.359, 5.463], [9.937, 1.398, 2.586], [1.598, 13.23, 3.285], [2.71, 11.794, 4.971], [5.769, 0.501, 6.129], [5.103, 1.435, 9.992], [2.311, 5.395, 13.262], [5.769, 12.452, 7.595], [1.556, 2.174, 5.857], [1.207, 12.809, 6.75], [12.744, 0.982, 8.41], [3.192, 3.278, 12.27], [6.717, 1.71, 8.102], [0.157, 2.954, 7.784], [7.694, 1.785, 3.518], [0.082, 0.31, 5.049], [10.625, 2.069, 9.11], [9.752, 5.009, 11.863], [6.609, 10.722, 6.106]], "Ge": [[4.843, 7.924, 8.806], [5.792, 8.984, 2.568], [3.251, 6.332, 3.891], [6.312, 10.813, 11.052], [5.565, 3.755, 12.756], [8.326, 11.909, 4.84], [9.79, 11.905, 11.189], [13.042, 6.233, 0.491], [13.268, 11.508, 8.343], [0.017, 6.191, 4.287]], "In": [[10.657, 8.695, 4.72], [6.22, 5.663, 1.424], [13.582, 11.989, 12.643], [1.998, 1.735, 0.597], [4.403, 7.949, 12.774], [13.09, 5.898, 8.825], [6.585, 6.726, 5.25], [3.808, 11.819, 13.357], [10.787, 3.114, 5.69], [11.18, 1.602, 13.39], [10.401, 11.418, 1.434], [3.962, 3.995, 6.773], [8.607, 9.853, 7.602], [10.776, 8.486, 11.929], [2.201, 9.878, 10.293], [13.317, 9.056, 1.182], [1.27, 8.632, 6.647], [12.69, 3.949, 1.823]], "Se": [[6.885, 2.595, 11.165], [11.601, 13.453, 11.49], [0.85, 12.225, 10.135], [12.975, 11.818, 1.351], [10.023, 3.431, 1.319], [10.507, 11.173, 5.644], [13.268, 1.479, 1.1], [1.827, 13.614, 12.91], [8.009, 11.35, 2.586], [9.402, 0.038, 0.639], [4.554, 8.367, 4.745], [5.565, 13.735, 0.025], [6.905, 8.848, 9.743], [10.968, 0.687, 6.76], [4.247, 11.811, 10.613], [10.116, 6.687, 10.182], [10.822, 8.724, 2.132], [3.286, 7.208, 10.453], [3.583, 9.657, 7.794], [12.54, 7.355, 5.953], [13.176, 9.273, 12.385], [8.945, 7.496, 6.376], [6.028, 3.127, 1.041], [1.333, 8.803, 2.956], [0.095, 5.352, 12.334], [1.779, 6.062, 6.185], [10.597, 4.221, 8.075], [10.49, 10.352, 9.495], [2.265, 9.674, 13.02], [3.23, 1.065, 2.952], [13.021, 3.708, 4.475], [13.912, 9.024, 8.907], [8.444, 3.708, 4.743], [9.388, 10.469, 13.05], [11.502, 3.329, 11.369], [7.77, 7.126, 2.846], [2.073, 4.303, 1.442], [6.424, 6.003, 12.617], [5.122, 4.649, 4.334], [6.123, 9.889, 13.235], [5.779, 6.025, 7.823], [3.873, 11.359, 2.153], [10.589, 6.383, 13.741], [4.149, 7.339, 1.402]]}}, "run_times": ["melt and quench on a learned NEP in LAMMPS, and an anneal on PET-MAD-S 1.6, 6 runs (98 to 102 atoms): 1,529 to 1,783 s each on 4 vCPUs (AMD EPYC).", "r²SCAN+rVV10 relaxation in VASP, 6 runs (98 to 102 atoms): 498 to 1,572 s each on 16 vCPUs (AMD EPYC).", "r²SCAN response to a field in VASP, 3 runs (98 to 102 atoms): 1,123 to 2,366 s each on 16 vCPUs (AMD EPYC, Intel Xeon).", "r²SCAN+rVV10 force constants in VASP, 3 runs (98 to 102 atoms): 425 to 597 s each on 16 vCPUs (AMD EPYC, Intel Xeon).", "r²SCAN+rVV10 elastic constants in VASP, 6 runs (98 to 102 atoms): 703 to 1,461 s each on 16 vCPUs (AMD EPYC, Intel Xeon).", "HSE06 levels in VASP, 4 runs (98 to 102 atoms): 175 to 240 s each on 16 vCPUs (AMD EPYC).", "r²SCAN optical spectrum in VASP, 4 runs (98 to 102 atoms): 309 to 824 s each on 16 vCPUs (AMD EPYC, Intel Xeon).", "r²SCAN response to a field in VASP, with no result: 129 s on 16 vCPUs (AMD EPYC)."]}